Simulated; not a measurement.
{"film": "amorphous SnO₂", "guest": "Li", "method": "Plane-wave PAW DFT in our DFT code, at Γ, in fixed periodic cells with one added atom of the guest. Many starts were proposed by a learned potential, and r²SCAN found every structure here, with a cutoff of 330 eV, coarse grids and a held total spin. Energies are single points at those structures, with a free spin and the program's search for lower electronic states, in r²SCAN, r²SCAN+rVV10 and PBEsol at 570 eV, and in HSE06 and DD-PBE0 at 510 eV. (The cutoffs are smooth, and the program's warnings quote their upper ends, 10% higher.) Another method may prefer another site, spin or path than r²SCAN's. DD-PBE0 is PBE0 with 1/ε∞ of exact exchange, here 0.23. A full shell with a wide gap was tested for a magnetic state only in r²SCAN. There is no spin–orbit coupling, and no thermal or zero-point term. A cell's highest filled and lowest empty Kohn–Sham levels are given where they lie at the guest, shifted for its images, which can put them outside the gap.", "cells": "The film is modelled by 6 periodic cells, with no surface, which were chosen from 8 for a low energy and a wide gap. First the learned potential PET-MAD-S 1.6 quenched them from the melt at a median rate of about 60 K/ps, with springs to keep hot anions from pairing. r²SCAN, in an earlier build of our DFT code, then aged each by keeping whichever of over 100 local disturbances lowered it, and r²SCAN+rVV10 relaxed it to zero stress. This record uses 2 of them.", "check_against_measurements": "We found no measured energy of solution or charge level to check these against. Ten ions' bonds in silica, two silicate glasses and As₂Se₃ were a mean of 3.7% from those in X-ray absorption, and mostly too long, which missed our mark of 3%. The measured ions have compensating charges nearby, which these lack, and six are in a glass of another composition.", "known_errors": "Cells scatter by a median 0.14 eV, and in 10 trials another seed's first search moved the stablest energy by a mean of 0.15 eV (each about 6% of a typical one), and at worst by 0.65 eV. In cells four times as large, 9 energies at charge +1 moved by a mean of 0.02 eV (about 1%), 16 at +2 by 0.10 eV (2%), and 10 at higher charges by 0.25 eV (5%), and at worst by 0.53 eV. About a tenth of charged sites have a potential that is centred away from the guest, and can be further off. VASP's r²SCAN, at the same structures, differed from 21 energies of solution by a mean of 0.04 eV (1.5%). A search twice as hard found a site over 0.1 eV lower for 16 of 81 charges, and ended that much higher for 3. Real films have rarer and deeper sites, and other defects, than a few small cells do, and their density may differ.", "film_alone": {"atoms_in_a_cell": {"O": 70, "Sn": 35}, "density_g_per_cm3": 6.86, "r²SCAN_permittivity_at_Γ_as_a_median_of_three_cells": {"static": 14.66, "optical": 4.26}, "gap_at_Γ_eV": {"r²SCAN": 1.22, "r²SCAN+rVV10": 1.19, "PBEsol": 0.62, "HSE06": 2.26, "DD-PBE0": 2.8}}, "definitions": "An energy of solution is that of moving one atom from its own crystal (bcc Li, relaxed in each semilocal method on a dense mesh), or from the vacuum, to the lowest site found in a cell. Any electrons go to or from the middle of that method's gap. A real contact sets another Fermi level, and each eV higher adds the charge × 1 eV, so a negative energy needn't mean that the metal dissolves. A charge is the whole cell's, and needn't be the guest's oxidation state. Its images are corrected by Kumagai and Oba's scheme. Charges from 0 to +1 were tried. A learned potential relaxed over 100 starts in a cell, in its voids and its bonds, and at each charge r²SCAN relaxed the lowest few and some others. The guest replaces no atom, so a slow reaction with the film could end lower. A charge has values only if r²SCAN leaves no loose electron, hole or spin in the film in at least half of the cells, though the film's own bonds may take up or give a pair of electrons. A level under 0 or over the gap lies in a band. Two of the film's atoms count as bonded up to 0.33 Å over their covalent radii's sum, unless both are Si, Ge, B or P and they share two or more N, O or C neighbours. A bond is listed as broken or made only if their distance also changes by over 0.5 Å, and a metal's contacts with metals, Si or Ge aren't listed.", "stablest_charge_at_mid-gap": {"r²SCAN": "+1", "r²SCAN+rVV10": "+1", "PBEsol": "+1", "HSE06": "+1", "DD-PBE0": "+1"}, "its_mean_energy_of_solution_eV": {"from_its_crystal": {"r²SCAN": -4.39, "r²SCAN+rVV10": -4.46, "PBEsol": -4.32}, "from_the_free_atom": {"r²SCAN": -5.97, "r²SCAN+rVV10": -6.09, "PBEsol": -5.99, "HSE06": -6.21, "DD-PBE0": -6.2}}, "references'_moments_μB": {"the_free_atom": 1.0}, "methods_agree_on": {"the_sign_from_its_crystal": true, "the_sign_from_the_free_atom": true}, "by_charge": {"+1": {"mean_from_its_crystal_eV": {"r²SCAN": -4.39, "r²SCAN+rVV10": -4.46, "PBEsol": -4.32}, "mean_from_the_free_atom_eV": {"r²SCAN": -5.97, "r²SCAN+rVV10": -6.09, "PBEsol": -5.99, "HSE06": -6.21, "DD-PBE0": -6.2}, "r²SCAN_lowest_sites": {"cell 1": {"from_its_crystal_eV": -4.29, "charge_correction_in_that_eV": 0.13, "film's_bonds_changed": "none", "neighbours_Å": "O 1.86, O 1.96, O 2.01, O 2.04", "guest's_Bader_charge_e": 0.9, "cell's_moment_μB": 0, "atoms_within_3.6_Å_of_the_guest_xyz": "O -0.98 0.49 1.50; O -1.25 0.10 -1.50; O 1.00 -1.72 0.28; O 1.39 0.64 -1.35; O 0.96 2.67 0.41; Sn 2.38 -1.18 -1.21; Sn -0.15 1.14 -2.74; O 2.27 -0.30 2.02; Sn -2.54 -0.70 1.62; Sn -0.50 2.52 1.81; Sn 2.74 2.01 -0.52; Sn 1.55 -2.11 2.28; O -3.20 -1.43 -0.17; O -1.86 2.97 0.36; Sn 0.23 -3.56 -0.37; Sn -2.65 -1.17 -2.12"}, "cell 2": {"from_its_crystal_eV": -4.49, "charge_correction_in_that_eV": 0.12, "film's_bonds_changed": "none", "neighbours_Å": "O 1.90, O 1.95, O 1.98, O 2.25", "guest's_Bader_charge_e": 0.9, "cell's_moment_μB": 0, "atoms_within_3.6_Å_of_the_guest_xyz": "O 0.73 -0.75 -1.58; O -1.71 0.94 -0.01; O 1.14 0.53 1.52; O 0.53 -1.94 1.00; O 0.01 2.68 0.85; O -1.53 -0.29 2.40; O -0.11 1.95 -2.26; Sn 1.60 -2.38 -0.84; Sn -0.23 1.44 2.61; Sn -1.33 -2.21 1.73; O 2.52 1.61 -0.99; Sn 1.67 0.72 -2.58; Sn 2.17 -1.09 2.04; Sn -1.39 2.80 -0.59; O -2.61 -1.84 0.21; O 3.06 -1.22 0.22; Sn -3.34 0.02 -0.56; O -2.41 -0.17 -2.43"}}}}, "charges_with_no_value": {"0": "In r²SCAN an electron lies in the film, away from the guest, in most or all of the cells."}, "run_times": ["the guest's starting places, by geometry alone, 2 runs: 10 to 21 s each on 4 vCPUs (Intel Xeon).", "relaxations with a learned potential, and not DFT, 8 runs (106 atoms): 7 to 44 s each on one shared H100.", "relaxations at each charge, in r²SCAN at the searches' cutoff, in our DFT code, 2 runs (106 atoms): 299 to 523 s each on 8 vCPUs (AMD EPYC).", "single points in r²SCAN, then r²SCAN+rVV10, then PBEsol, with the search for lower states, in our DFT code, 4 runs (105 to 106 atoms): 126 to 284 s each on 8 vCPUs (AMD EPYC, Intel Xeon).", "single points in HSE06, then DD-PBE0, with the search for lower states, in our DFT code, 2 runs (105 atoms): 25 to 34 s each on one H200.", "single points in HSE06, then DD-PBE0, with the search for lower states, in our DFT code, 2 runs (106 atoms): 33 to 50 s each on one H100.", "relaxations of the film with the guest taken out, in r²SCAN at the searches' cutoff, in our DFT code, 2 runs (105 atoms): 35 to 55 s each on 4 vCPUs (AMD EPYC).", "the free atom in r²SCAN, in our DFT code (1 atoms): 29 s on 8 vCPUs (AMD EPYC).", "the free atom in r²SCAN+rVV10, in our DFT code (1 atoms): 35 s on 8 vCPUs (AMD EPYC).", "the free atom in PBEsol, in our DFT code (1 atoms): 17 s on 8 vCPUs (AMD EPYC).", "the free atom in HSE06, in our DFT code (1 atoms): 22 s on 8 vCPUs (AMD EPYC).", "the free atom in DD-PBE0, in our DFT code (1 atoms): 72 s on 8 vCPUs (Intel Xeon).", "the guest's own crystal, relaxed in r²SCAN, in our DFT code (1 atoms): 8 s on 8 vCPUs (AMD EPYC).", "the guest's own crystal, relaxed in r²SCAN+rVV10, in our DFT code (1 atoms): 10 s on 8 vCPUs (AMD EPYC).", "the guest's own crystal, relaxed in PBEsol, in our DFT code (1 atoms): 7 s on 8 vCPUs (AMD EPYC)."]}